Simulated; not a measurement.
{"material": "Nb₃Ga₂ on Ge(110)", "family": "metallic compounds on silicon and germanium", "design": {"semiconductor": "Ge", "face": "(110)", "contact": "Nb3Ga2"}, "name": "Nb₃Ga₂ on Ge(110)", "semiconductor": "Ge", "semiconductor_face": "(110)", "contact": "Nb3Ga2", "contact_structure": "relaxed from COD 1523839", "contact_space_group": "P4/mbm", "spin": "none, so any magnetic order is left out", "terminating_element": null, "segregated_element": null, "method": "Periodic cells of alternating semiconductor and contact, each with two interfaces and its own orientation of the contact, which takes the strain. The learned potential PET-MAD chose each cell's endings and arrangement. Our DFT code then relaxed all but the semiconductor's middle in r²SCAN (PAW, 480 eV). A barrier joins r²SCAN's Fermi level to the bulk's HSE06 band edges through the electrostatic potential in that middle, with spin–orbit coupling in the valence edge. It and the interface energy are means of the cell's two interfaces. The interface energy is against the bulk semiconductor and the strained contact, whose strain energy is the learned potential's, at the chemical potentials given, which are in the middle of any range that is left free, and against the pure element for any added atoms. That with no reservoir has each cell at the potentials that favour it least, of those that the two crystals allow. A relaxation has settled once its forces are under 0.12 eV/Å and the next step promises under 0.03 eV, or once they are under 0.35 eV/Å and two steps have gained under 0.03 eV.", "check_against_measurements": {"summary": "This method failed its comparison with measurements on such contacts. Against published barriers of 12 compound contacts on Si and Ge, half of them sputtered nitrides and most with one reading, it was 0.30 eV off (root mean square). The difference between two contacts was 0.36 eV off, which is worse than the 0.26 eV of predicting none, and had the right sign in only 7 of 18 pairs that differ by 0.2 eV or more. Three of the nitrides, including the worst miss, had an amorphous layer at the interface, which the calculation lacks, but it fails without them too. SiGe and interface energies are unchecked. So these values are this method's, and aren't known to be a real contact's.", "properties": {}}, "known_limit": "In the comparison with measurements, six of the seven contacts on Ge whose electron barriers were calculated under 0.35 eV measure 0.49 to 0.60 eV. So a low calculated electron barrier on Ge, or a high one for holes, is probably not a real contact's.", "notes": ["with one cell, the barrier is that of the arrangement found, and another search could give a different one", "every interface is clean and at 0 K; the search lets the outer 3 to 4 Å of each crystal mix, which for a reactive metal can take up most or all of the contact, as that may be only 11 Å thick", "the search is short and can miss the lowest arrangement, and the barriers have no image lowering or band bending", "the k-mesh is shifted to leave out the zone's centre, so states at a band's very edge aren't sampled; a negative barrier means that the Fermi level lies in the band, and its size is rough", "VASP supplied the band edges' small steps from the k-mesh to the true extrema, and the spin–orbit shift"], "electron_barrier_eV": 0.4, "hole_barrier_eV": 0.26, "hse06_band_gap_eV": 0.65, "interface_energy_J_per_m2": 1.03, "interface_energy_with_no_reservoir_J_per_m2": 1.27, "values_are": "means over the cells", "cells_without_a_result": 0, "barrier_standard_error_eV": 0.14, "barrier_standard_error_is": "from the 0.14 eV by which such a contact's cells usually scatter", "chemical_potentials_against_the_elements_eV": {"Ge": 0.0, "Nb": -0.37, "Ga": -0.56}, "cells": [{"contact_face": "(110)", "contact_strains_percent": [0.7, -1.0], "area_angstrom2": 68.3, "formula": "Ga21Ge79Nb37", "electron_barrier_eV": 0.4, "hole_barrier_eV": 0.26, "interface_energy_J_per_m2": 1.03, "k_mesh": [4, 4, 1], "largest_force_eV_per_angstrom": 0.095, "relaxation_settled": true, "thickest_mixed_layer_angstrom": 0.8, "contact_atoms": 58, "contact_atoms_over_3.6_angstrom_from_the_semiconductors": 35, "structure_from_the_learned_potential": {"lattice_angstrom": [[4.013, 5.676, 0.0], [-8.027, 5.676, 0.0], [0.598, 2.933, 40.548]], "species": ["Nb", "Nb", "Nb", "Nb", "Nb", "Nb", "Nb", "Nb", "Ga", "Ga", "Ge", "Nb", "Nb", "Nb", "Nb", "Ga", "Ga", "Ga", "Ge", "Ge", "Ge", "Ge", "Ge", "Ge", "Ge", "Ge", "Ge", "Ge", "Ge", "Ge", "Ge", "Ge", "Ge", "Ge", "Ge", "Ge", "Ge", "Ge", "Ge", "Ge", "Ge", "Ge", "Ge", "Ge", "Ge", "Ge", "Ge", "Ge", "Ge", "Ge", "Ge", "Ge", "Ge", "Ge", "Ge", "Ge", "Ge", "Ge", "Ge", "Ge", "Ge", "Ge", "Ge", "Ge", "Ge", "Ge", "Ge", "Ge", "Ge", "Ge", "Ge", "Ge", "Ge", "Ge", "Ge", "Ge", "Ge", "Ge", "Ge", "Ge", "Ge", "Ge", "Ge", "Ge", "Ge", "Ge", "Ge", "Ge", "Ge", "Ge", "Ge", "Nb", "Nb", "Ge", "Ge", "Ge", "Ge", "Ge", "Nb", "Nb", "Nb", "Nb", "Nb", "Nb", "Nb", "Ga", "Ga", "Nb", "Nb", "Ga", "Ga", "Ga", "Ga", "Nb", "Nb", "Ga", "Ga", "Nb", "Nb", "Nb", "Nb", "Nb", "Nb", "Nb", "Nb", "Ga", "Ga", "Ga", "Ga", "Ga", "Ga", "Nb", "Nb", "Nb", "Nb", "Ga", "Ga"], "cartesian_positions_angstrom": [[0.945, 6.421, -17.325], [-1.062, 3.583, -17.284], [1.927, 3.589, -16.585], [-4.052, 3.573, -16.545], [-0.065, 0.724, -16.535], [-2.053, 6.437, -16.537], [-3.064, 9.262, -15.85], [-5.092, 6.423, -15.842], [-0.027, 5.035, -15.362], [-2.078, 2.127, -15.355], [-5.075, 8.492, -14.234], [0.294, 2.672, -14.212], [2.354, 5.419, -14.209], [-2.376, 4.487, -14.206], [-0.442, 7.41, -14.199], [-5.049, 4.381, -14.158], [-7.082, 5.772, -14.011], [-3.067, 7.058, -14.018], [-0.113, 5.071, -12.714], [-1.959, 2.081, -12.69], [1.757, 3.187, -11.998], [-2.07, 8.415, -11.997], [-3.774, 3.962, -11.994], [-4.004, 10.117, -11.956], [-2.026, 1.475, -10.168], [0.02, 5.633, -10.18], [-5.991, 7.15, -10.075], [-4.024, 5.615, -10.042], [-2.004, 7.016, -9.972], [0.005, 0.114, -9.929], [-2.01, 2.831, -8.08], [0.008, 4.268, -8.089], [-2.015, 8.497, -8.017], [2.023, 2.84, -8.028], [-4.006, 9.944, -8.009], [-4.026, 4.243, -8.01], [-2.007, 7.095, -6.02], [-6.02, 7.095, -6.02], [2.007, 7.095, -6.02], [-4.013, 5.676, -6.02], [-8.027, 5.676, -6.02], [0.0, 5.676, -6.02], [-4.013, 4.257, -4.013], [-4.013, 9.932, -4.013], [0.0, 4.257, -4.013], [-2.007, 8.514, -4.013], [-6.02, 8.514, -4.013], [-2.007, 2.838, -4.013], [-2.007, 7.095, -2.007], [-6.02, 7.095, -2.007], [2.007, 7.095, -2.007], [-4.013, 5.676, -2.007], [-8.027, 5.676, -2.007], [0.0, 5.676, -2.007], [-4.013, 4.257, 0.0], [-4.013, 9.932, 0.0], [0.0, 4.257, 0.0], [-2.007, 8.514, 0.0], [-6.02, 8.514, 0.0], [-2.007, 2.838, 0.0], [-2.007, 7.095, 2.007], [-6.02, 7.095, 2.007], [2.007, 7.095, 2.007], [-4.013, 5.676, 2.007], [-8.027, 5.676, 2.007], [0.0, 5.676, 2.007], [-4.013, 4.257, 4.013], [-4.013, 9.932, 4.013], [0.0, 4.257, 4.013], [-2.007, 8.514, 4.013], [-6.02, 8.514, 4.013], [-2.007, 2.838, 4.013], [-2.007, 7.095, 6.02], [-6.02, 7.095, 6.02], [2.007, 7.095, 6.02], [-4.013, 5.676, 6.02], [-8.027, 5.676, 6.02], [0.0, 5.676, 6.02], [-2.003, 8.553, 7.996], [0.016, 4.24, 8.019], [-2.011, 2.854, 8.013], [-4.038, 9.914, 8.032], [-4.016, 4.282, 8.048], [-6.036, 8.443, 8.098], [-2.05, 7.16, 9.985], [-0.032, 5.67, 10.021], [-2.02, 1.471, 10.057], [-3.995, 5.656, 10.087], [-4.142, 11.094, 10.21], [-6.037, 7.098, 10.23], [-0.761, 4.309, 12.003], [0.042, 1.815, 12.06], [2.005, 4.81, 12.096], [-2.414, 8.109, 12.233], [-3.359, 4.808, 12.341], [-2.71, 2.263, 12.359], [-5.411, 7.992, 12.839], [-3.444, 10.693, 12.945], [-0.574, 6.459, 13.61], [-1.401, 9.477, 14.175], [2.551, 6.464, 14.221], [-3.525, 6.645, 14.228], [0.577, 3.673, 14.253], [-6.441, 6.532, 14.862], [-4.514, 9.378, 14.961], [-1.658, 4.896, 15.331], [0.63, 8.09, 15.336], [0.898, 5.546, 16.596], [-1.839, 7.482, 16.615], [-2.484, 10.044, 16.627], [3.55, 5.796, 16.666], [1.552, 2.98, 16.68], [-4.466, 7.254, 16.674], [-1.026, 2.65, 16.74], [-3.935, 4.705, 16.77], [0.536, 7.929, 17.856], [-1.468, 5.094, 17.851], [-6.477, 6.508, 18.365], [-4.476, 9.363, 18.378], [-1.467, 9.349, 19.089], [-3.46, 6.516, 19.098], [2.54, 6.517, 19.091], [0.534, 3.687, 19.102], [-2.473, 3.68, 19.825], [-0.469, 6.513, 19.813], [-3.467, 10.782, 20.321], [-5.485, 7.926, 20.316], [1.531, 7.221, 21.525], [-0.458, 4.393, 21.546], [-0.475, 8.64, 21.543], [-2.466, 5.814, 21.54], [0.126, 1.838, 21.554], [2.143, 4.671, 21.539], [-5.07, 5.515, 21.558], [-3.073, 8.36, 21.543], [-3.471, 10.769, 22.77], [-5.48, 7.933, 22.765]]}, "structure_relaxed_in_r2scan": {"lattice_angstrom": [[4.013, 5.676, 0.0], [-8.027, 5.676, 0.0], [0.641, 2.882, 40.476]], "species": ["Nb", "Nb", "Nb", "Nb", "Nb", "Nb", "Nb", "Nb", "Ga", "Ga", "Ge", "Nb", "Nb", "Nb", "Nb", "Ga", "Ga", "Ga", "Ge", "Ge", "Ge", "Ge", "Ge", "Ge", "Ge", "Ge", "Ge", "Ge", "Ge", "Ge", "Ge", "Ge", "Ge", "Ge", "Ge", "Ge", "Ge", "Ge", "Ge", "Ge", "Ge", "Ge", "Ge", "Ge", "Ge", "Ge", "Ge", "Ge", "Ge", "Ge", "Ge", "Ge", "Ge", "Ge", "Ge", "Ge", "Ge", "Ge", "Ge", "Ge", "Ge", "Ge", "Ge", "Ge", "Ge", "Ge", "Ge", "Ge", "Ge", "Ge", "Ge", "Ge", "Ge", "Ge", "Ge", "Ge", "Ge", "Ge", "Ge", "Ge", "Ge", "Ge", "Ge", "Ge", "Ge", "Ge", "Ge", "Ge", "Ge", "Ge", "Ge", "Nb", "Nb", "Ge", "Ge", "Ge", "Ge", "Ge", "Nb", "Nb", "Nb", "Nb", "Nb", "Nb", "Nb", "Ga", "Ga", "Nb", "Nb", "Ga", "Ga", "Ga", "Ga", "Nb", "Nb", "Ga", "Ga", "Nb", "Nb", "Nb", "Nb", "Nb", "Nb", "Nb", "Nb", "Ga", "Ga", "Ga", "Ga", "Ga", "Ga", "Nb", "Nb", "Nb", "Nb", "Ga", "Ga"], "cartesian_positions_angstrom": [[0.93, 6.444, -17.269], [-1.083, 3.601, -17.233], [1.893, 3.612, -16.542], [-4.048, 3.58, -16.512], [-0.089, 0.734, -16.495], [-2.065, 6.464, -16.501], [-3.086, 9.28, -15.794], [-5.116, 6.449, -15.794], [-0.061, 5.072, -15.317], [-2.075, 2.129, -15.297], [-5.099, 8.493, -14.205], [0.278, 2.718, -14.145], [2.319, 5.405, -14.119], [-2.383, 4.493, -14.143], [-0.446, 7.452, -14.108], [-5.066, 4.419, -14.141], [-7.101, 5.791, -13.973], [-3.076, 7.08, -14.004], [-0.133, 5.094, -12.668], [-1.954, 2.09, -12.62], [1.741, 3.134, -11.964], [-2.139, 8.39, -11.968], [-3.819, 3.95, -11.986], [-3.993, 10.137, -11.946], [-2.027, 1.465, -10.13], [0.024, 5.633, -10.157], [-5.947, 7.159, -10.041], [-4.022, 5.566, -10.004], [-2.016, 6.99, -9.962], [0.028, 0.135, -9.935], [-2.003, 2.834, -8.064], [0.014, 4.257, -8.078], [-2.03, 8.488, -8.013], [2.04, 2.853, -8.012], [-3.997, 9.961, -8.013], [-4.028, 4.209, -7.985], [-2.007, 7.095, -6.02], [-6.02, 7.095, -6.02], [2.007, 7.095, -6.02], [-4.013, 5.676, -6.02], [-8.027, 5.676, -6.02], [0.0, 5.676, -6.02], [-4.013, 4.257, -4.013], [-4.013, 9.932, -4.013], [0.0, 4.257, -4.013], [-2.007, 8.514, -4.013], [-6.02, 8.514, -4.013], [-2.007, 2.838, -4.013], [-2.007, 7.095, -2.007], [-6.02, 7.095, -2.007], [2.007, 7.095, -2.007], [-4.013, 5.676, -2.007], [-8.027, 5.676, -2.007], [0.0, 5.676, -2.007], [-4.013, 4.257, 0.0], [-4.013, 9.932, 0.0], [0.0, 4.257, 0.0], [-2.007, 8.514, 0.0], [-6.02, 8.514, 0.0], [-2.007, 2.838, 0.0], [-2.007, 7.095, 2.007], [-6.02, 7.095, 2.007], [2.007, 7.095, 2.007], [-4.013, 5.676, 2.007], [-8.027, 5.676, 2.007], [0.0, 5.676, 2.007], [-4.013, 4.257, 4.013], [-4.013, 9.932, 4.013], [0.0, 4.257, 4.013], [-2.007, 8.514, 4.013], [-6.02, 8.514, 4.013], [-2.007, 2.838, 4.013], [-2.007, 7.095, 6.02], [-6.02, 7.095, 6.02], [2.007, 7.095, 6.02], [-4.013, 5.676, 6.02], [-8.027, 5.676, 6.02], [0.0, 5.676, 6.02], [-2.0, 8.555, 7.996], [-0.005, 4.245, 8.011], [-2.033, 2.861, 7.987], [-4.024, 9.928, 8.034], [-4.026, 4.292, 8.034], [-6.035, 8.479, 8.097], [-2.095, 7.192, 9.995], [-0.092, 5.687, 9.991], [-2.082, 1.495, 10.037], [-4.01, 5.664, 10.065], [-4.138, 11.21, 10.183], [-6.014, 7.148, 10.218], [-0.779, 4.336, 11.986], [-0.036, 1.795, 12.075], [1.958, 4.79, 12.085], [-2.57, 8.072, 12.297], [-3.302, 4.842, 12.297], [-2.786, 2.207, 12.337], [-5.418, 7.908, 12.753], [-3.396, 10.646, 12.848], [-0.579, 6.47, 13.681], [-1.329, 9.414, 14.168], [2.567, 6.425, 14.187], [-3.515, 6.556, 14.268], [0.602, 3.655, 14.194], [-6.396, 6.466, 14.83], [-4.48, 9.325, 14.878], [-1.642, 4.793, 15.298], [0.712, 8.078, 15.339], [0.911, 5.536, 16.555], [-1.789, 7.443, 16.573], [-2.462, 9.991, 16.598], [3.572, 5.751, 16.626], [1.582, 2.959, 16.632], [-4.435, 7.227, 16.67], [-0.988, 2.614, 16.744], [-3.904, 4.674, 16.732], [0.561, 7.894, 17.849], [-1.432, 5.068, 17.83], [-6.451, 6.472, 18.331], [-4.45, 9.328, 18.344], [-1.448, 9.32, 19.074], [-3.447, 6.472, 19.084], [2.571, 6.479, 19.075], [0.567, 3.643, 19.083], [-2.441, 3.645, 19.802], [-0.441, 6.478, 19.814], [-3.443, 10.747, 20.289], [-5.457, 7.893, 20.286], [1.566, 7.19, 21.5], [-0.43, 4.354, 21.522], [-0.446, 8.613, 21.518], [-2.445, 5.777, 21.51], [0.16, 1.802, 21.523], [2.167, 4.637, 21.5], [-5.051, 5.49, 21.529], [-3.045, 8.329, 21.51], [-3.45, 10.74, 22.74], [-5.448, 7.901, 22.741]]}}], "notes_on_the_results": {"notes": ["the search could add or remove atoms at the chemical potentials given, as if from a reservoir, and the interface energy includes what that gained; had the two crystals been their only source, with pure elements left over, the same cells would give 1.27 J/m², or less if those elements reacted in turn"]}, "run_times": ["structure search with the learned potential PET-MAD, 3 runs (137 to 157 atoms): 628 to 915 s each on 16 vCPUs (AMD EPYC, Intel Xeon).", "r²SCAN relaxation in our DFT code (137 atoms): 636 s on 16 vCPUs (Intel Xeon).", "r²SCAN single point in our DFT code (137 atoms): 478 s on 60 vCPUs (AMD EPYC)."]}